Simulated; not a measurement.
{"formula": "AgScF4", "space_group": "P2_1/c", "property": "electric field gradients and quadrupole couplings", "method": {"name": "r²SCAN", "program": "dft", "known_error": "In our tests on 74 crystals, 83 quadrupole couplings of various elements lay typically 10% from the measured ones, and within 25% four times in five, though small ones can be far off."}, "notes": ["The gradients are for atoms at rest. Vzz is the tensor's principal value of largest size. A coupling is the size of eQVzz/h, for the isotope's tabulated quadrupole moment Q (Stone, IAEA, INDC(NDS)-0833, 2021). A site's number counts its element's sites in the structure's order.", "The remaining notes are on the crystal's structure and ground state.", "r²SCAN puts Cu's and Ag's filled d levels too high, so such a compound's gap is typically 1 to 2 eV too narrow, and can close."], "values": {"sites": {"Ag": {"Vzz_1e21_V_per_m2": 11.9, "asymmetry": 0.51}, "Sc": {"Vzz_1e21_V_per_m2": -3.97, "asymmetry": 0.14, "Vzz_axis": "towards a neighbouring F", "isotope": "45Sc", "quadrupole_coupling_size_MHz": 21.1, "highest_NQR_line_MHz": 4.52}, "F1": {"Vzz_1e21_V_per_m2": -4.21, "asymmetry": 0.64}, "F2": {"Vzz_1e21_V_per_m2": 4.3, "asymmetry": 0.28}}}, "structure": {"cell": {"a": 5.923, "b": 5.212, "c": 5.621, "beta": 99.41}, "sites": [["Ag", "2a", 0, 0, 0], ["Sc", "2d", 0.5, 0, 0.5], ["F", "4e", 0.1905, 0.1426, 0.3977], ["F", "4e", 0.3978, 0.6931, 0.2809]], "relaxed_in": "r²SCAN", "starting_structure": "a calculated one from the Open Quantum Materials Database"}, "ground_state": {"method": "r²SCAN", "program": "dft", "energy_above_hull_meV_per_atom": 25, "magnetic_order": "none"}, "notes_on_the_results": {"notes": ["Among the atoms of Sc, Vzz lies along 2 different directions."]}, "run_times": {"this_property": ["r²SCAN single point with electric field gradients (12 atoms, 224 k-points): 16 s on 4 vCPUs (AMD EPYC)."]}}